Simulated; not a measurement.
{"formula": "CsAsSe2", "space_group": "Pbca", "property": "point defect", "of": {"defect": "Se on As's site"}, "method": {"name": "r²SCAN+rVV10 supercell at one k-point, searched from several starting structures in PBEsol, corrected for its size, and set against HSE06's band edges", "program": "VASP 6.6.1, with our DFT code for the band edges and the permittivity, and pydefect 0.10.1 for the correction", "known_error": "This sort of defect wasn't checked systematically, but donors' levels deeper than 0.1 eV were 0.4 eV from measured ones on average, and anion vacancies' 0.6 eV, and localised holes were up to 0.8 eV too deep; formation energies were 0.5 eV off for Schottky and Frenkel pairs, nearly all in halides, and a like calculation of neutral oxygen vacancies was 0.8 eV off."}, "notes": ["Charges from +1 to −1 were calculated, in a supercell of 64 atoms whose images lie 11.8 Å apart. There, at one mean-value k-point, away from Γ, VASP relaxed eleven defect structures with PBEsol, and then, with r²SCAN+rVV10, the best at each charge that the defect held. A relaxation stops, often at its first step in the second functional, once it is predicted to gain under 4 meV more in the first or 8 meV in the second, and that gain is counted. One that runs out of steps may have up to 50 meV left. The size correction (after Kumagai and Oba) uses a static permittivity of 6.9 to 9.1 by axis.", "Only the nearest neighbours are listed, so longer bonds may be left out.", "The remaining notes are on the crystal's structure and ground state.", "A real form can lie above another if it is made at high pressure or temperature. DFT can also misrank two forms, as r²SCAN puts rutile above anatase, and hcp Co above bcc.", "The gap in r²SCAN+rVV10 is typically 20 to 30% too narrow, by our tests."], "caution": "Some of these results are doubtful; see the notes after them.", "values": {"host_band_gap_eV": 2.0, "stable_charges": [1, 0, -1], "transition_levels": [{"charges": "+1/0", "above_valence_band_eV": null, "below_conduction_band_eV": null}, {"charges": "0/-1", "above_valence_band_eV": 0.97, "below_conduction_band_eV": 1.03, "kind": "hole localised at the defect"}], "formation_energy_with_fermi_level_at_valence_band_top_eV": {"+1": 0.48, "0": 0.75, "-1": 1.72}, "formation_energy_with_fermi_level_in_mid_gap_eV": 0.72, "growth_for_these_energies": {"favours_the_defect": "most", "chemical_potentials_from_elements_at_0_K_eV": {"Se": -0.07, "As": -0.33}, "in_equilibrium_with": ["solid Cs₃AsSe₄ from the Materials Project", "solid CsAsSe₃ from Alexandria"]}, "opposite_growth": {"chemical_potentials_from_elements_at_0_K_eV": {"Se": -0.3, "As": -0.06}, "in_equilibrium_with": ["solid CsAs₂Se₃ from the Materials Project", "solid Cs₅As₅Se₉ from the Materials Project"], "adds_to_formation_energy_eV": 0.5}, "unpaired_electrons": {"+1": 0, "0": 1, "-1": 0}}, "structure": {"cell": {"a": 6.806, "b": 9.651, "c": 16.533}, "sites": [["Cs", "8c", 0.1352, 0.1953, 0.0767], ["As", "8c", 0.2379, 0.0294, 0.2847], ["Se", "8c", 0.0155, 0.6323, 0.7153], ["Se", "8c", 0.1353, 0.029, 0.4184]], "relaxed_in": "r²SCAN+rVV10", "starting_structure": "a measured one from the Crystallography Open Database"}, "ground_state": {"method": "r²SCAN+rVV10", "program": "our DFT code", "energy_above_hull_meV_per_atom": 7, "magnetic_order": "none"}, "notes_on_the_results": {"notes": ["Aligned by the mean electrostatic potential, HSE06's valence-band top lies 0.20 eV below r²SCAN+rVV10's, and its conduction-band bottom 0.25 eV above r²SCAN+rVV10's, whose gap is 1.54 eV with the supercell's settings. Unless it is said below, a deep level stays put while those edges move, so its depth changes by that edge's shift.", "The level (+1/0) isn't settled, since if the localised hole comes out too deep, it comes out too near the valence band. The crossing (+1/−1) doesn't depend on that, and lies 0.62 eV above the valence-band top. At the level (0/−1) the hole is localised on a pair of Se that were 3.56 Å apart. Its energy is taken from the orbital that it empties, in the distorted cell with that orbital filled, since r²SCAN would spread it out, and moves with the valence-band top from r²SCAN to HSE06. In our tests holes that spread this far over their neighbours came out 0.2 to 0.3 eV too deep in a cell of the usual size.", "At a charge of +1, it has 3 Se at 2.33 to 2.44 Å, where As had 3 Se at 2.32 to 2.46 Å. At a charge of −1, it has 2 Se at 2.34 to 2.42 Å, where As had 3 Se at 2.32 to 2.46 Å (of which 1 Se is now 3.56 Å away), and lies 0.7 Å off the site. At a charge of 0 the defect has the localised hole. It is shared by two Se, which close from 3.56 to 3.16 Å and hold 31% and 22% of its orbital. Another bond of 2.84 Å, between one As and one Se, shortens by 0.17 Å.", "The following capture's numbers are only for information, and aren't settled, since the carrier is loosely trapped, and in GaN such a one's emission came out 0.8 eV too low. At a charge of 0 the defect can capture an electron from the conduction-band bottom, which frees 1.03 eV. The atoms then move, by 6.5 amu^½ Å in mass-weighted distance, and give 0.40 eV to phonons, so the emission peaks at 0.63 eV. Of that relaxation, 0.08 eV is the correction for the cell's size, mostly for the ions' polarisation beyond it. The motion and its forces are only those within the cell. By the forces that set off that motion, the phonons' mean energy is 16 meV, and so the Huang–Rhys factor is 25. That makes the band 0.19 eV wide at half its height in the cold, and 0.35 eV at 300 K. The two states' parabolas cross 0.24 eV up, which is the classical barrier to capture without light. Any error in HSE06's gap passes into these energies.", "These numbers aren't settled, and are only for information. Counted from the valence-band top, the runs put the level (+1/0) at 0.27 eV.", "With the Fermi level less than 0.28 eV below the conduction-band bottom its energy is below zero, so it would form until it had pushed the Fermi level back.", "The remaining notes are on the crystal's structure and ground state.", "The crystal lies 7 meV per atom above another structure of this formula, a measured one (COD 2208447) in space group P2_1/c."]}, "run_times": {"this_property": ["Our DFT code, r²SCAN single point (32 atoms, 12 k-points): 24 s on 4 vCPUs (AMD EPYC).", "Our DFT code, r²SCAN single point (32 atoms, 40 k-points): 21 s on 16 vCPUs (AMD EPYC).", "Our DFT code, r²SCAN single point with band energies, 3 runs (32 atoms): from 23 s (12 k-points, bands at 18 k-points) to 31 s (12 k-points, bands at 39 k-points) on 16 vCPUs, summing to 80 s.", "Our DFT code, HSE06 single point with band energies (32 atoms, 6 k-points, bands at 2 k-points): 4.2 min on 32 vCPUs (Intel Xeon).", "Our DFT code, r²SCAN DFPT Γ-point phonons, permittivity and Born charges with their ground state (32 atoms, 18 k-points, further k-points of its own for the field's response): 8.1 min on 16 vCPUs (Intel Xeon).", "pydefect, finite-size charge corrections, 18 runs: 2 to 4 s each on 4 vCPUs (AMD EPYC), summing to 50 s.", "Its runs, timed or not, include those on the perfect crystal, and any on an element, but not those behind its hull of competing phases."]}}